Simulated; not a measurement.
{"formula": "Ba3CaRh2O9", "space_group": "C2/c", "property": "relaxed structure and formation energy", "method": {"name": "r²SCAN", "program": "dft", "known_error": "On oxides and halides in our tests, it missed measured formation enthalpies by 0.07 eV per atom and volumes by 1% on average. Its competing phases and elements may have used any of our builds. Put on one zero, their energies agreed within 0.13 meV per atom in nine of ten, but about one magnetic run in fifty ended in another state."}, "notes": ["A learned potential took the relaxation's first steps, and DFT finished it. No distortion of lower symmetry was looked for, except any that an order of spins or orbitals brings, so the crystal may be unstable against one.", "The hull is built from a list of measured and predicted phases of these elements, in the same method. Most of those were relaxed by a learned potential and then loosely by DFT, which in a few left the potential's cell as it was.", "In our tests the cohesive energies of 22 transition metals missed by 0.4 eV per atom on average, and a compound carries its elements' errors in proportion.", "The states at the Fermi level are averaged over about 0.1 eV.", "A label such as Ba1 counts that element's sites, in the structure's order.", "The formation energy is relative to bcc Ba, fcc Ca, fcc Rh and O₂ molecules.", "Without a U, r²SCAN can turn an insulating oxide or halide with moments into a metal.", "The calculation leaves out spin–orbit coupling, which is strong on Rh, and can change or remove the moments, and with them the order and any gap.", "r²SCAN can give a metal moments that are too large, or that the real one lacks, and can choose the wrong order."], "caution": "Some of these results are doubtful; see the notes after them.", "structure": {"cell": {"a": 5.895, "b": 10.191, "c": 14.636, "beta": 91.43}, "sites": [["Ba", "4e", 0, 0.0027, 0.25], ["Ba", "8f", 0.0059, 0.3329, 0.5906], ["Ca", "4a", 0, 0, 0], ["Rh", "8f", 0.0117, 0.334, 0.1587], ["O", "4e", 0, 0.4834, 0.25], ["O", "8f", 0.0222, 0.1775, 0.0887], ["O", "8f", 0.2103, 0.4109, 0.4204], ["O", "8f", 0.223, 0.2599, 0.2572], ["O", "8f", 0.256, 0.4111, 0.0959]], "relaxed_in": "r²SCAN", "before_relaxation": {"source": "a guess, made by putting other elements into another crystal's structure, and relaxing or resizing it with learned potentials", "space_group": "C2/c", "cell": {"a": 5.878, "b": 10.179, "c": 14.493, "beta": 90.37}, "sites": [["Ba", "4e", 0, 0.0003, 0.25], ["Ba", "8f", 0.0016, 0.3333, 0.5925], ["Ca", "4a", 0, 0, 0], ["Rh", "8f", 0.0033, 0.3334, 0.1618], ["O", "4e", 0, 0.4878, 0.25], ["O", "8f", 0.0066, 0.1777, 0.0897], ["O", "8f", 0.2269, 0.4108, 0.4129], ["O", "8f", 0.2314, 0.2564, 0.252], ["O", "8f", 0.2397, 0.4113, 0.0919]]}}, "values": {"formation_energy_eV_per_atom": -2.143, "energy_above_hull_meV_per_atom": 0, "cohesive_energy_eV_per_atom": 5.12, "band_gap_eV": 0.0, "states_at_fermi_level_per_eV_per_atom": 0.32, "unenhanced_sommerfeld_coefficient_mJ_per_K2_per_mol_of_atoms": 0.76, "density_g_per_cm3": 6.06, "volume_Å3_per_atom": 14.65, "magnetic_order": "ferromagnetic", "kind_of_order_is_decided_in_this_method": false, "net_moment_μB_per_formula_unit": 4.0, "dimensions_of_bonding": 3, "is_polar": false, "nearest_neighbours_Å": {"Rh–O": 1.9, "Ca–O": 2.23, "Ba–O": 2.8}, "neighbours": {"Ba1 and Ba2": "12 O at 2.80 to 3.20 Å", "Ca": "6 O (4 at 2.23 and 2 at 2.24 Å) [CaO₆ octahedron]", "Rh": "6 O (3 at 1.90, 1 at 2.02 and 2 at 2.03 Å) [RhO₆ octahedron, angles 81 to 93°]", "O1 and O4": "2 Rh at 2.02 to 2.03 Å (83° apart) and 4 Ba at 2.87 to 3.14 Å", "O2, O3 and O5": "1 Rh at 1.90 Å, 1 Ca at 2.23 to 2.24 Å and 4 Ba at 2.80 to 3.20 Å"}, "shortest_distances_of_other_pairs_Å": {"Rh–Rh": 2.68, "Ba–Rh": 3.54, "Ba–Ca": 3.64}, "lowest_mixture_of_other_formulas": [{"formula": "Ba2CaRhO6", "space_group": "Fm-3m", "share_of_atoms": 0.667, "formation_energy_eV_per_atom": -2.263, "structure_is_from": "OQMD"}, {"formula": "BaRhO3", "space_group": "Pnma", "share_of_atoms": 0.333, "formation_energy_eV_per_atom": -1.864, "structure_is_from": "our own calculations"}], "energy_above_that_mixture_meV_per_atom": -12}, "notes_on_the_results": {"notes": ["Through its 12 O, Ba1 shares faces with 6 Ba, 2 Ca and 6 Rh, and corners with 12 Ba. Through its 12 O, Ba2 shares faces with 7 Ba, 3 Ca and 4 Rh, and corners with 9 Ba and 3 Rh. Through its 6 O, Ca shares faces with 8 Ba, and corners with 6 Rh. Through its 6 O, Rh shares faces with 7 Ba and 1 Rh, and corners with 3 Ba and 3 Ca.", "Learned potentials relaxed some other structures of this formula and put them higher, and DFT didn't calculate them, so one may still be lower.", "The magnetic order is undecided, since the lowest states are too close to rank with confidence."]}, "run_times": {"relaxation_and_ground_state": ["The learned potential PET-MAD, first guess at the structure, which DFT may not use (30 atoms): 10 s on 4 vCPUs (Intel Xeon).", "r²SCAN single point, 21 runs: from 12 s (30 atoms, 75 k-points, light settings) to 3.4 min (120 atoms, 24 k-points, spin-polarised, light settings) on 16 vCPUs (AMD EPYC), summing to 17 min.", "r²SCAN relaxation, 2 runs (spin-polarised): 97 s (30 atoms, 96 k-points, 10 steps) and 1.8 min (60 atoms, 48 k-points, 6 steps) on 16 vCPUs (AMD EPYC).", "r²SCAN single point with band energies, 2 runs (30 atoms, 240 k-points, spin-polarised): 62 s (bands at 13 k-points) and 1.7 min (bands at 164 k-points) on 16 vCPUs (AMD EPYC).", "Together these used 6.3 vCPU-hours."]}}